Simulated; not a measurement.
{"formula": "La", "space_group": "P6_3/mmc", "property": "relaxed structure and ground state", "method": {"name": "vdW-DF3-opt2", "program": "VASP 6.6.1", "in_general": "The crystal is relaxed with density functional theory in VASP, a plane-wave PAW code, using vdW-DF3-opt2, a nonlocal van der Waals functional, with spin. DFT starts from a learned potential's guess (PET-MAD or PET-OMat) where that lies near the starting structure, and from the starting structure too where the guess goes far. A few collinear magnetic orders are tried wherever a moment survives, and the relaxation keeps the starting symmetry unless such an order lowers it. All this is at 0 K, for perfectly ordered crystals, without zero-point energy, spin–orbit coupling or a Hubbard U. VASP gives the energies, forces and stresses, and our own optimiser moves the atoms and the cell, with the stress corrected for the finite cutoff."}, "notes": ["Formation energy: 0.000 eV per atom, from double hcp La (space group P6_3/mmc)."], "structure": {"cell": {"a": 3.691, "c": 11.81}, "sites": [["La", "2a", 0, 0, 0], ["La", "2c", "1/3", "2/3", 0.25]], "relaxed_in": "vdW-DF3-opt2", "starting_structure": "a measured one from the Crystallography Open Database", "before_relaxation": {"space_group": "P6_3/mmc", "cell": {"a": 3.77, "c": 12.159}, "sites": [["La", "2a", 0, 0, 0], ["La", "2c", "1/3", "2/3", 0.25]]}}, "values": {"volume_Å3_per_atom": 34.83, "density_g_per_cm3": 6.62, "formation_energy_eV_per_atom": 0.0, "band_gap_eV": 0.0, "magnetic_order": "none"}, "measured": ["Measured at an unlisted temperature: a = 3.770 Å and c = 12.159 Å (Wyckoff, Crystal Structures, volume 1, 1963; COD 9008525). The relaxed volume is 6.9% smaller."], "notes_on_the_results": {"notes": ["Relaxed La: space group P6_3/mmc, 4 atoms in the primitive cell, 34.83 Å³ per atom, 6.62 g/cm³", "Neighbours: La1 has 12 La (6 at 3.64 and 6 at 3.69 Å) [cuboctahedron]. La2 has 12 La (6 at 3.64 and 6 at 3.69 Å) [anticuboctahedron].", "Magnetism: no moments. No lower state came from starting with parallel or opposed spins.", "Band gap (vdW-DF3-opt2): none, so it is a metal. The density of states at the Fermi level, averaged over about 0.1 eV, is 1.64 per eV per atom."]}, "run_times": {"this_calculation": ["VASP, vdW-DF3-opt2 single point, 7 runs (light settings): from 28 s (4 atoms, 50 k-points, spin-polarised) to 2.3 min (8 atoms, 150 k-points, spin-polarised) on 16 vCPUs, summing to 6.5 min.", "The learned potential PET-OMat, finite-difference Hessian to precondition DFT's relaxation, 2 runs (4 atoms): 7 to 13 s each on 4 vCPUs (AMD EPYC).", "VASP, vdW-DF3-opt2 relaxation, 2 runs (4 atoms): 4.3 min (1,125 k-points, 4 steps) and 4.4 min (192 k-points, 5 steps) on 16 vCPUs (AMD EPYC).", "VASP, vdW-DF3-opt2 single point with band energies (4 atoms, 484 k-points, bands at 90 k-points): 82 s on 16 vCPUs (AMD EPYC).", "Together these used 4.4 vCPU-hours."]}}